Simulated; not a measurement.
{"formula": "Mn2Am2O7", "space_group": "Fd-3m", "property": "optical response and colour of a metal", "method": {"name": "r²SCAN+U (U = 1.7 eV on Mn)", "program": "dft", "known_error": "In our tests on 21 metals, its reflectance near 633 nm missed the measured one by 4 percentage points in the median, but by 19 to 28 in copper, TiN and AuAl₂, and in an earlier test by 38 in VN."}, "notes": ["The spectrum is that of independent particles, without local fields or spin–orbit coupling. The free electrons' damping isn't calculated, but taken as 0.1 eV. The transitions between bands are smeared by 0.1 eV, and their lifetimes, which would smooth peaks and dips, are left out.", "A reflectance is a flat surface's at normal incidence, and the colour is that of its mirror reflection in daylight. They and ε are means over polarisations. The film is free-standing and has that mean ε, and the sunlight is AM1.5G. The sphere is far smaller than the wavelength, and a value for a range is a mean over photon energy. The dip is the lowest clear local minimum from 390 to 750 nm, and its place is only rough.", "These are the figures of the magnetic order that is given, and can change much with that order. The plasma energy and colour can be far off if the moments are false. Correlation, which makes the electrons of a narrow f band heavier, is left out, so the real plasma energies are probably lower. r²SCAN+U misplaces the f levels of Am, so the transitions from or to them are unreliable.", "The lowest plasmon is taken as the first energy at which ε₁ rises through zero with an ε₂ under 2, or under 5 if that zero is sharp.", "The remaining notes are on the crystal's structure and ground state.", "Nearly all the compounds of Am from which the hull is built are copies of like elements' compounds, so a missing competing phase is likelier than usual.", "A partly filled 5f shell has several states in r²SCAN, and a calculation can end in one that is up to 0.1 eV per atom above the lowest, with another gap and another ranking of the magnetic orders. In our tests against measurement, r²SCAN bound trivalent americium too weakly, by about 0.8 eV for each Am atom, and tetravalent by 0.4. So it can make americium divalent where it really isn't.", "The ground state's moments on americium are the spins alone, without the orbital moments that spin–orbit coupling brings. In trivalent americium, the usual kind, the orbital moment cancels the spin, so americium may really have no moment.", "r²SCAN puts the filled 5f levels of americium too high and the empty ones too low, which can close a gap, and then makes its magnetic order unreliable.", "r²SCAN+U can choose the wrong magnetic order, or give one to a crystal that really has none."], "caution": "The crystal's structure or ground state is in some doubt; see the notes after the results.", "structure": {"origin_choice": 2, "cell": {"a": 10.127}, "sites": [["Mn", "16c", 0, 0, 0], ["Am", "16d", 0.5, 0.5, 0.5], ["O", "8b", 0.375, 0.375, 0.375], ["O", "48f", 0.332, 0.125, 0.125]], "relaxed_in": "r²SCAN+U (U = 1.7 eV on Mn)", "starting_structure": "a guess, made by putting other elements into another crystal's structure, with its cell estimated from like compounds, by learned potentials and a fit to DFT's volumes"}, "values": {"unscreened_plasma_energy_of_free_electrons_eV": 1.46, "lowest_plasmon_eV": null, "interband_onset_eV": null, "reflectance_percent": {"450 nm": 19, "550 nm": 19, "633 nm": 12, "650 nm": 10}, "permittivity_at_633_nm": {"ε1": 3.5, "ε2": 1.5}, "dip_in_reflectance": {"wavelength_nm": 660, "reflectance_percent": 10}, "interband_ε2": {"0.5 eV": 15, "0.75 eV": 17, "1 eV": 9.2, "1.25 eV": 6.8, "1.5 eV": 3.5, "2 eV": 1.6, "3 eV": 3.8, "5 eV": 4.4}, "colour_CIELAB": {"L*": 49, "a*": -7, "b*": -3, "C*": 8}, "sunlight_absorbed_by_an_opaque_piece_percent": 73, "daylight_through_a_10_nm_film_percent": 73, "absorption_of_a_small_sphere_in_water_um2_per_um3": {"400 to 700 nm": 10, "700 to 1350 nm": 16}, "mean_interband_ε2_from_800_to_2500_nm": 10}, "ground_state": {"method": "r²SCAN+U", "program": "dft", "energy_above_hull_meV_per_atom": 46, "magnetic_order": "ferromagnetic"}, "notes_on_the_results": {"notes": ["The mean ε₁ first rises through zero at 0.55 eV, but with an ε₂ of 17 that is too damped to count as a plasmon. The mean ε has no plasmon up to 24 eV.", "Up to 8 eV, the mean ε₂ of the transitions between bands has a local peak of 5.1 at 4.8 eV. It is already over 1 at 0.3 eV, the lowest energy that is looked at, so no onset is given.", "Between 0.5 and 5 eV, a small sphere of it in water absorbs with its most prominent peak at 1.40 eV, where its cross-section for each volume is 23 μm² per μm³ and ε is −0.51 + 4.6i. By 5 eV that cross-section has risen further, to 39. The sphere's plasmon needs ε₁ near −3.5 and a small ε₂.", "The remaining notes are on the crystal's structure and ground state.", "The Mn ions lie on a symmetry axis and, by a rough count from the net moment, may have their d level partly filled, and no run started from a Jahn–Teller distortion that alternates from ion to ion. So r²SCAN+U could have missed a gap that needs such a distortion, or an order of the orbitals or charges.", "The crystal comes out as a metal with its U, which suits insulators: a U favours moments, and an order of charges or orbitals that would open a gap can be missed."]}, "run_times": {"this_property": ["r²SCAN+U single point with independent-particle optics (22 atoms, 7×7×7 k-mesh, 152 empty bands, k·p interpolation between the k-points, spin-polarised): 17 min on 16 vCPUs (Intel Xeon)."]}}